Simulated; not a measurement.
{"material": "amorphous SrTiO₃", "defect": "interstitial Al", "method": "These results are calculated by density functional theory, in the hybrid HSE06 unless a key names another functional. The film is modelled by 6 periodic cells, with no surface, which were chosen from 8 for a low energy and a wide gap. First the learned potential PET-MAD-S 1.6 quenched them from the melt at about 60 K/ps, with springs to keep hot anions from pairing. r²SCAN then aged each by keeping whichever of over 100 local disturbances lowered it, and r²SCAN+rVV10 relaxed it to zero stress. Plain r²SCAN then relaxed its atoms once more. Each site is a random hollow of a cell. The film only relaxes about the defect, and isn't melted or annealed with it, so an impurity that was there during growth may be bonded otherwise. The search can move the defect by a bond or more, and to another place at each charge. Our plane-wave PAW DFT code relaxed each charge at fixed volume and spin, first in r²SCAN (500 eV) from distorted starts and from the neighbouring charges' structures, and then in HSE06 (450 eV) from the best of those, at Γ. Spin–orbit coupling and zero-point motion are left out. Charged cells have Kumagai and Oba's correction, and vertical levels that of Gake et al., both in our own code, with the film's dielectric constants from perturbation theory in r²SCAN, at Γ in one to three of its cells.", "known_error": "In our tests, mostly on vacancies, H and main-group guests in oxides and nitrides, a site's thermodynamic level in HSE06 moved by 0.05 eV in VASP at the same structures (root mean square), by 0.2 in a cell four times as large, and by 0.2 with 60% more starts, which moved a mean of six sites by 0.1. Most hardly moved, and a few by 1 eV or more. Those starts moved HSE06's vertical levels by 0.4 eV, and formation energies in both HSE06 and r²SCAN by 0.2, apart from two sites in Si₃N₄. Where we compared them, HSE06's gaps of such cells lay from about 1.5 eV under measured ones (SiO₂ and AlN) to about 1 over (Nb₂O₅), so whether a level near an edge is in a real film's gap isn't settled.", "check_against_measurements": "In HSE06, eleven vertical levels in amorphous oxides were 0.9 eV from measured absorption, photoemission and detrapping energies (root mean square), which misses our bar of 0.6, though an absorption also has the attraction that these leave out. The error in a change was 1.2 eV, against 2.1 for predicting none. HSE06's thermodynamic levels in two silicate glasses failed against redox potentials in melts: under 80% of pairs were in order, and changes were worse than predicting none. A melt compensates each charge and these cells don't, and the errors follow the defect's charge, by about 1 eV for each unit.", "definitions": "A level is the Fermi level at which two relaxed charges are equal in energy, whatever barrier lies between them. A vertical level keeps the atoms of its first charge, and has no attraction between electron and hole. Each method's edges are its own highest filled and lowest empty levels of the same cell with nothing added. They can be tail states, and they and the film's own traps can lie on the miscoordinated atoms that a fast quench leaves. U is the level at which a charge gains an electron less that at which it loses one. It is given only at sites where every carrier is on or beside the defect, and the spin on the Al changes in both steps with no bond between anions made or broken, so its mean needn't be the difference of the mean levels. A carrier counts as spread if under about half of it lies in a sphere of 15 atoms' volume. So small a cell can't hold a shallow, hydrogen-like state. A state with no unpaired electron is spin-restricted. Each method has its own state of each charge, which is the lowest that it found, except that one with a spread carrier has to be 0.7 eV lower to count, and one with a carrier trapped elsewhere 0.5 eV. Charges that weren't tried can be lower, as the film itself can trap further carriers. A bond is any contact within 0.45 Å of the covalent radii's sum that no third atom bridges at over 80°. Formation energies have the Fermi level at the method's own valence edge, and exchange atoms with fcc Al. They leave out what the glass itself gained, where undoing the defect shows a gain. If the Al held all the change, its formal valence would be the charge. An atom's spin or share is that in its Voronoi cell.", "charges_tried": ["+3", "+2", "+1"], "site": "3 of 6", "place_angstrom": [5.5, 6.91, 9.86], "the_host_cells_atoms_by_number_of_bonds_in_r2scan": {"O": {"3": 5, "4": 50, "5": 7, "6": 1}, "Sr": {"6": 7, "7": 8, "8": 5, "9": 1}, "Ti": {"4": 3, "5": 11, "6": 7}}, "structure_before_relaxing_made_from_the_r2scan_host": {"lattice_angstrom": [[11.276, 0.061, 0.362], [0.058, 11.04, -0.125], [0.376, -0.13, 12.025]], "positions_angstrom": {"O1": [2.14, 9.88, 2.9], "O2": [3.63, 4.56, 11.23], "O3": [3.22, 4.97, 8.41], "O4": [2.1, 11.0, 0.43], "O5": [11.29, 9.67, 11.74], "O6": [5.73, 1.64, 10.66], "O7": [7.1, 1.14, 0.83], "O8": [6.98, 6.11, 3.68], "O9": [2.59, 9.4, 5.46], "O10": [4.28, 10.55, 9.58], "O11": [4.63, 5.08, 3.17], "O12": [5.54, 3.71, 0.81], "O13": [1.53, 6.75, 10.02], "O14": [5.35, 9.68, 12.7], "O15": [8.97, 7.04, 8.96], "O16": [0.37, 9.31, 8.55], "O17": [8.07, 4.92, 1.52], "O18": [10.39, 0.98, 8.86], "O19": [9.94, 7.05, 2.75], "O20": [-0.15, 11.78, 5.2], "O21": [0.63, 2.52, 0.6], "O22": [6.67, 8.73, 8.62], "O23": [0.37, 2.01, 3.26], "O24": [2.42, 8.28, 0.55], "O25": [10.29, 5.78, 11.93], "O26": [4.2, 2.72, 5.02], "O27": [6.93, 2.51, 6.36], "O28": [7.71, 4.92, 7.4], "O29": [10.54, 0.25, 1.98], "O30": [6.43, 3.23, 3.22], "O31": [10.13, 1.13, 11.49], "O32": [0.64, 5.27, 1.4], "O33": [10.93, 3.56, 9.68], "O34": [10.04, 6.41, 5.45], "O35": [6.11, 11.62, 7.82], "O36": [1.06, 6.45, 7.1], "O37": [7.2, 9.19, 2.48], "O38": [3.29, 2.39, 9.82], "O39": [5.06, 2.98, 8.04], "O40": [6.09, 7.84, 5.69], "O41": [0.86, 4.46, 4.18], "O42": [3.58, 0.94, 7.33], "O43": [8.44, 3.21, 11.34], "O44": [5.76, 6.49, 1.13], "O45": [10.09, 4.33, 3.09], "O46": [8.73, 1.11, 3.95], "O47": [5.36, 5.22, 5.94], "O48": [4.18, 8.35, 2.67], "O49": [6.08, 4.64, 9.6], "O50": [1.18, 0.4, 10.26], "O51": [10.3, 9.67, 4.11], "O52": [8.26, 2.51, 8.84], "O53": [4.23, 1.44, 2.59], "O54": [9.02, 9.31, 6.89], "O55": [5.28, 0.24, 5.3], "O56": [1.52, 2.73, 6.12], "O57": [1.11, 7.37, 3.73], "O58": [2.7, 3.57, 2.29], "O59": [9.91, 3.28, 6.23], "O60": [3.58, 7.83, 8.31], "O61": [3.52, 6.88, 4.87], "O62": [9.04, 9.82, 9.95], "O63": [7.53, 8.25, 11.92], "Sr64": [7.97, 4.18, 5.0], "Sr65": [3.69, 2.02, 12.33], "Sr66": [10.15, 5.21, 7.72], "Sr67": [8.67, 10.24, 0.58], "Sr68": [9.08, 2.47, 1.73], "Sr69": [6.44, 10.2, 10.55], "Sr70": [2.88, 4.71, 5.82], "Sr71": [5.87, 6.55, 7.92], "Sr72": [1.45, 1.84, 8.29], "Sr73": [8.78, 0.91, 6.92], "Sr74": [6.44, 11.49, 3.05], "Sr75": [0.22, 8.78, 1.76], "Sr76": [10.63, 7.65, 10.56], "Sr77": [1.16, 4.5, 11.0], "Sr78": [7.72, 5.71, 11.25], "Sr79": [2.66, 0.68, 4.68], "Sr80": [0.17, 8.72, 6.07], "Sr81": [8.3, 8.18, 4.55], "Sr82": [3.26, 5.99, 1.32], "Sr83": [2.47, 9.2, 10.27], "Sr84": [4.75, 9.56, 6.96], "Ti85": [6.33, 5.07, 2.27], "Ti86": [11.11, 6.03, 4.12], "Ti87": [11.38, 2.72, 5.44], "Ti88": [0.38, 0.63, 0.08], "Ti89": [5.36, 6.47, 4.74], "Ti90": [2.29, 6.6, 8.41], "Ti91": [4.55, 3.09, 3.28], "Ti92": [6.87, 2.4, 11.86], "Ti93": [0.91, 3.57, 2.28], "Ti94": [6.06, 8.39, 1.34], "Ti95": [9.81, 5.61, 1.68], "Ti96": [2.75, 8.32, 4.05], "Ti97": [10.36, 0.39, 3.93], "Ti98": [4.26, 4.02, 9.63], "Ti99": [9.67, 2.36, 10.08], "Ti100": [4.56, 1.1, 8.98], "Ti101": [6.92, 3.5, 8.09], "Ti102": [8.45, 8.73, 8.5], "Ti103": [3.23, 9.59, 1.41], "Ti104": [5.26, 1.64, 6.4], "Ti105": [10.87, 10.64, 9.9], "Al106": [5.5, 6.91, 9.86]}}, "gap_in_hse06_ev": 4.63, "gap_in_r2scan_ev": 3.29, "levels": [{"charges": "+3/+2", "above_valence_edge_in_hse06_ev": 3.82, "below_conduction_edge_in_hse06_ev": 0.81, "above_valence_edge_in_r2scan_ev": 2.97}, {"charges": "+2/+1", "above_valence_edge_in_hse06_ev": 3.49, "below_conduction_edge_in_hse06_ev": 1.14, "above_valence_edge_in_r2scan_ev": 2.8}, {"charges": "+3/+1", "above_valence_edge_in_hse06_ev": 3.66, "below_conduction_edge_in_hse06_ev": 0.97, "above_valence_edge_in_r2scan_ev": 2.88}], "vertical_levels": [{"from_charge": "+2", "to_charge": "+3", "above_valence_edge_in_hse06_ev": 1.11, "below_conduction_edge_in_hse06_ev": 3.52}, {"from_charge": "+1", "to_charge": "+2", "above_valence_edge_in_hse06_ev": 1.56, "below_conduction_edge_in_hse06_ev": 3.07}], "u_by_charge_in_hse06_ev": {"+2": -0.33}, "states_in_hse06": [{"charge": "+3", "unpaired_electrons": 0, "lowest_of_the_charges_tried_at_fermi_levels": "below 3.66 eV", "formation_energy_in_r2scan_ev": -7.28, "correction_included_in_hse06_ev": 1.21, "bonds_of_the_added_Al": "O at 1.74, O at 1.75, O at 1.80, O at 1.84 Å", "unpaired_electrons_tried_in_either_method": [0], "starts": {"HSE06": 1, "r²SCAN": 8}, "largest_force_ev_per_angstrom": 0.047, "relaxed_positions_of_atoms_that_moved_over_0.15_angstrom": {"O3": [3.06, 4.97, 8.4], "O10": [4.29, 10.72, 9.5], "O12": [5.61, 3.83, 0.69], "O14": [5.25, 10.05, 13.0], "O22": [6.48, 8.5, 8.8], "O24": [2.47, 8.44, 0.58], "O25": [10.2, 5.91, 11.95], "O27": [6.92, 2.33, 6.18], "O28": [7.95, 4.41, 7.61], "O35": [6.1, 11.89, 7.8], "O36": [1.12, 6.63, 7.25], "O37": [7.13, 9.03, 2.0], "O38": [3.32, 2.56, 9.75], "O39": [5.49, 3.34, 8.68], "O42": [3.67, 1.2, 7.31], "O43": [8.34, 3.21, 11.11], "O49": [5.54, 5.82, 9.77], "O52": [8.28, 1.93, 8.86], "O54": [8.9, 9.29, 7.03], "O55": [5.19, 0.06, 5.24], "O60": [3.84, 7.84, 8.84], "O62": [9.01, 9.67, 10.04], "O63": [5.85, 8.13, 11.4], "Sr64": [8.0, 4.04, 4.93], "Sr66": [10.27, 5.12, 7.69], "Sr69": [6.36, 10.4, 10.72], "Sr71": [6.57, 6.23, 7.57], "Sr73": [9.0, 0.73, 6.8], "Sr74": [6.29, 11.41, 2.87], "Sr81": [8.27, 8.15, 4.36], "Sr83": [2.47, 9.36, 10.38], "Ti94": [5.61, 8.37, 1.34], "Ti98": [4.2, 4.33, 9.7], "Ti100": [4.58, 1.31, 9.04], "Ti101": [7.09, 2.9, 7.94], "Ti103": [3.12, 9.85, 1.42], "Ti104": [5.2, 1.48, 6.23], "Al106": [5.3, 7.56, 9.85]}}, {"charge": "+2", "unpaired_electrons": 1, "carriers": "on or beside the defect", "formation_energy_in_r2scan_ev": -4.31, "correction_included_in_hse06_ev": 0.66, "bonds_of_the_added_Al": "O at 1.74, O at 1.79, O at 1.84 Å", "atoms_with_most_spin": [{"atom": "Al106", "spin": 0.56}], "other_minima": [{"uncorrected_energy_over_this_in_hse06_ev": -0.49, "unpaired_electrons": 1, "carriers": "some trapped elsewhere in the film"}], "unpaired_electrons_tried_in_either_method": [1], "starts": {"HSE06": 3, "r²SCAN": 16}, "largest_force_ev_per_angstrom": 0.024, "relaxed_positions_of_atoms_that_moved_over_0.15_angstrom": {"O2": [3.47, 4.61, 11.33], "O3": [2.99, 4.93, 8.41], "O6": [5.7, 1.56, 10.8], "O10": [4.29, 10.68, 9.43], "O12": [5.58, 3.81, 0.71], "O14": [5.35, 9.76, 12.86], "O15": [8.89, 7.05, 8.83], "O18": [10.56, 0.94, 8.83], "O20": [-0.03, 11.75, 5.11], "O22": [6.43, 8.5, 8.83], "O27": [6.89, 2.36, 6.15], "O28": [7.95, 4.43, 7.54], "O35": [6.13, 11.98, 7.81], "O38": [3.38, 2.56, 9.79], "O39": [5.58, 3.46, 8.79], "O42": [3.69, 1.27, 7.34], "O43": [8.35, 3.22, 11.14], "O49": [5.43, 5.94, 9.83], "O52": [8.32, 1.99, 8.83], "O54": [8.85, 9.29, 6.97], "O55": [5.18, 0.09, 5.26], "O60": [3.71, 7.81, 8.53], "Sr64": [8.05, 4.03, 4.91], "Sr69": [6.36, 10.28, 10.73], "Sr71": [6.52, 6.19, 7.64], "Sr73": [9.02, 0.76, 6.8], "Sr84": [4.71, 9.44, 6.89], "Ti98": [4.16, 4.35, 9.73], "Ti100": [4.63, 1.29, 9.07], "Ti101": [7.09, 2.93, 7.94], "Ti104": [5.18, 1.53, 6.23], "Al106": [5.06, 7.64, 9.7]}}, {"charge": "+1", "unpaired_electrons": 0, "carriers": "on or beside the defect", "lowest_of_the_charges_tried_at_fermi_levels": "above 3.66 eV", "formation_energy_in_r2scan_ev": -1.52, "correction_included_in_hse06_ev": 0.23, "bonds_of_the_added_Al": "O at 1.76, O at 1.87, Sr at 3.06, Sr at 3.20 Å", "other_minima": [{"uncorrected_energy_over_this_in_hse06_ev": -0.02, "unpaired_electrons": 2, "carriers": "some trapped elsewhere in the film"}], "unpaired_electrons_tried_in_either_method": [0, 2], "starts": {"HSE06": 3, "r²SCAN": 18}, "largest_force_ev_per_angstrom": 0.042, "relaxed_positions_of_atoms_that_moved_over_0.15_angstrom": {"O2": [3.43, 4.58, 11.32], "O3": [2.86, 4.77, 8.46], "O6": [5.72, 1.41, 10.81], "O7": [7.2, 1.2, 0.93], "O10": [4.23, 10.61, 9.35], "O14": [5.36, 9.72, 12.85], "O15": [8.96, 7.09, 8.8], "O18": [10.56, 0.96, 8.82], "O27": [6.89, 2.4, 6.18], "O28": [7.87, 4.55, 7.59], "O35": [6.11, 11.85, 7.77], "O39": [5.49, 3.27, 8.76], "O42": [3.68, 1.3, 7.35], "O43": [8.3, 3.19, 11.11], "O49": [5.43, 5.7, 9.8], "O52": [8.31, 2.04, 8.78], "O55": [5.16, 0.08, 5.27], "O60": [3.77, 7.57, 8.54], "Sr69": [6.29, 10.04, 10.59], "Sr71": [6.45, 6.4, 7.69], "Sr72": [1.51, 1.99, 8.35], "Sr73": [8.99, 0.79, 6.78], "Ti98": [4.11, 4.22, 9.72], "Ti100": [4.65, 1.22, 9.07], "Ti101": [7.07, 3.01, 7.93], "Ti104": [5.19, 1.5, 6.27], "Al106": [4.72, 7.29, 10.11]}}]}